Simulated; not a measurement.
{"formula": "C6H12ClCuNO5", "space_group": "Cc", "property": "refractive index and optical absorption", "method": {"name": "r²SCAN+rVV10 by independent particles, moved to HSE06's gap, without excitons, local fields, phonons or spin–orbit coupling", "program": "dft", "known_error": "We have no test on magnets, and in our tests on 54 other crystals with direct gaps over 1.2 eV, it missed the refractive index measured below the gap by 3% on average."}, "notes": ["The onsets share the error of HSE06's gap. In our tests on nine magnetic oxides of copper, HSE06's gap was always wider than the measured one, by 1.4 eV on average.", "Coordinates of k are in the reciprocal axes of the conventional cell.", "The remaining notes are on the crystal's structure and ground state.", "r²SCAN binds monovalent Cu in oxides too weakly against divalent Cu and the metal, by about 0.1 eV for each Cu atom in our test against measurement. So it makes Cu₂O unstable against CuO and Cu, though the real one is stable. r²SCAN binds monovalent Cu in halides too weakly against divalent Cu and the metal, by 0.3 to 0.5 eV for each Cu atom in our tests against measurement. So it makes the real CuCl, CuBr and CuI unstable, and halides with less Cu too stable.", "Without a U, the gap in r²SCAN+rVV10 of a compound with moments on an open d shell can be several times too narrow.", "r²SCAN+rVV10 can choose the wrong magnetic order, or give one to a crystal that really has none."], "caution": "Some of these results are doubtful; see the notes after them.", "values": {"refractive_index_at_long_wavelengths": 1.64, "electronic_permittivity": 2.69, "refractive_index_at_589_nm": 1.66, "refractive_index_at_589_nm_by_polarisation": {"along b": 1.64, "along a": 1.65, "perpendicular to the ab plane": 1.69}, "birefringence_at_long_wavelengths": 0.039, "birefringence_at_589_nm": 0.044, "abbe_number": 46, "onset_of_direct_absorption_at_1_per_μm_eV": 4.03, "onset_above_band_gap_eV": 0.28, "onset_of_direct_absorption_at_10_per_μm_eV": 5.24, "direct_absorption_at_589_nm_per_μm": 0, "efficiency_of_an_ideal_solar_cell_0.5_μm_thick_by_direct_absorption_percent": 0.0}, "structure": {"cell": {"a": 7.863, "b": 19.815, "c": 5.994, "beta": 109.52}, "sites": [["N", "4a", 0.0002, 0.116, -0.0005], ["H", "4a", 0.0062, 0.0771, 0.1142], ["H", "4a", 0.0468, 0.2309, 0.5459], ["H", "4a", 0.1638, 0.2454, 0.9618], ["H", "4a", 0.1844, 0.0745, 0.5814], ["H", "4a", 0.2342, 0.1966, 0.332], ["H", "4a", 0.2841, 0.0348, 0.0559], ["H", "4a", 0.3045, 0.2033, 0.8303], ["H", "4a", 0.3672, 0.3359, 0.7116], ["H", "4a", 0.3968, 0.0891, 0.9155], ["H", "4a", 0.4471, 0.0992, 0.5287], ["H", "4a", 0.4326, 0.1721, 0.2732], ["H", "4a", 0.4355, 0.2813, 0.5272], ["Cu", "4a", 0.3871, 0.4231, 0.1759], ["C", "4a", 0.1769, 0.1998, 0.8641], ["C", "4a", 0.1859, 0.1372, 0.0174], ["C", "4a", 0.1949, 0.3353, 0.3533], ["C", "4a", 0.2663, 0.0764, 0.9317], ["C", "4a", 0.2996, 0.1551, 0.2715], ["C", "4a", 0.3811, 0.3313, 0.5373], ["O", "4a", 0.0299, 0.1947, 0.6481], ["O", "4a", 0.0756, 0.2963, 0.3669], ["O", "4a", 0.1445, 0.0535, 0.706], ["O", "4a", 0.1686, 0.3789, 0.1867], ["O", "4a", 0.32, 0.0985, 0.4245], ["Cl", "4a", 0.2752, 0.4585, 0.8034]], "relaxed_in": "r²SCAN+rVV10", "starting_structure": "a measured one from the Crystallography Open Database"}, "ground_state": {"method": "r²SCAN+rVV10", "program": "dft", "energy_above_hull_meV_per_atom": 194, "magnetic_order": "ferromagnetic", "kind_of_order_is_decided_in_this_method": false}, "notes_on_the_results": {"notes": ["Every transition is moved up by 2.31 eV, which makes the least direct gap 4.03 eV, as in HSE06. The band gap in HSE06 is 3.75 eV, and without a phonon or the flip of a spin nothing is absorbed between the two.", "The transition across r²SCAN+rVV10's least direct gap, at a point near k = (0.22, 1, 0.13), is weak: its Kane energy 2|p|²/m is 0.03 eV, as a mean over polarisations. No transition at that point up to 3.0 eV higher has a mean Kane energy of 1 eV.", "The polarisations' onsets lie close together: their spread, from where one reaches 1 per μm to where all do, is 0.01 eV.", "Up to 11 eV, the mean ε₂, smoothed, has peaks of 0.88 at 5.5 eV and 0.30 at 7.3 eV.", "The shift exceeds the gap that it corrects, so the strength of the absorption near the edge is uncertain. Where that absorption is strong, the index is uncertain too, even at long wavelengths. In a magnet one shift for all transitions is crude, and those within an ion's own shell, which colour many such crystals, are missing. Local fields would lower the index and the absorption most for light polarised perpendicular to its chains.", "The remaining notes are on the crystal's structure and ground state.", "The magnetic order is undecided, since the lowest states are too close to rank with confidence."]}, "run_times": {"this_property": ["HSE06 single point with band energies (52 atoms, 24 k-points, bands at 3 k-points, spin-polarised): 9.5 min on 16 vCPUs (Intel Xeon).", "r²SCAN+rVV10 single point with independent-particle optics, 2 runs (52 atoms, 96 k-points, spin-polarised): 2.5 min (1 k-point for the optics, 66 empty bands) and 18 min (115 empty bands) on 16 vCPUs (AMD EPYC).", "Together these used 7.9 vCPU-hours."]}}